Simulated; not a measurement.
{"formula": "SbO2F", "space_group": "Cc", "property": "point defect", "of": {"defect": "O vacancy", "site": ["O", "4a", 0.0665, 0.0781, 0.7489]}, "method": {"name": "r²SCAN supercell at one k-point, searched from several starting structures in PBEsol, corrected for its size, and set against HSE06's band edges", "program": "VASP 6.6.1, with our DFT code for the band edges and the permittivity, and pydefect 0.10.1 for the correction", "known_error": "Seven anion vacancies' levels were 0.6 eV from measured ones on average; formation energies were 0.5 eV off for Schottky and Frenkel pairs, nearly all in halides, and a like calculation of neutral oxygen vacancies was 0.8 eV off."}, "notes": ["The remaining notes are on the crystal's structure and ground state.", "The gap in r²SCAN is typically 20 to 30% too narrow, by our tests."], "caution": "Some of these results are doubtful; see the notes after them.", "structure": {"cell": {"a": 8.618, "b": 5.17, "c": 5.468, "beta": 124.58}, "sites": [["Sb", "4a", 0, 0.2185, 0], ["O", "4a", 0.0665, 0.0781, 0.7489], ["O", "4a", 0.2403, 0.3804, 0.2622], ["F", "4a", 0.4315, 0.0559, 0.7495]], "relaxed_in": "r²SCAN", "starting_structure": "a calculated one from the Materials Project"}, "values": {"host_band_gap_eV": 3.23, "stable_charges": [2, 0], "further_charges_may_be_stable": true, "transition_levels": [{"charges": "+2/0", "above_valence_band_eV": 2.09, "below_conduction_band_eV": 1.14}], "formation_energy_with_fermi_level_at_valence_band_top_eV": {"+2": -1.75, "+1": 0.58, "0": 2.43, "-1": 5.85, "-2": 9.57}, "formation_energy_with_fermi_level_in_mid_gap_eV": 1.49, "growth_for_these_energies": {"chemical_potentials_from_elements_at_0_K_eV": {"O": -0.31}, "in_equilibrium_with": ["the phases into which the crystal would decompose, in its place", "solid Sb₂O₅", "solid SbOF₃ (structure by analogy)", "solid SbF₄ from the Materials Project"]}, "capture_of_a_carrier": {"charge_before": 0, "captures": "hole", "zero_phonon_line_eV": 1.85, "relaxation_energy_eV": 1.2, "mean_phonon_energy_meV": 26, "huang_rhys_factor": 46.7, "classical_barrier_to_nonradiative_capture_eV": 0.09, "emission_peak_if_radiative_eV": 0.64, "emission_width_at_300_K_eV": 0.61}}, "ground_state": {"method": "r²SCAN", "program": "our DFT code", "energy_above_hull_meV_per_atom": 24, "magnetic_order": "none"}, "notes_on_the_results": {"notes": ["Charges from +2 to −2 were calculated, in a supercell of 64 atoms whose images lie 10.1 Å apart. There, at one mean-value k-point, away from Γ, VASP relaxed 14 defect structures with PBEsol, and then, with r²SCAN, the best at each charge that the defect held. A relaxation stops, often at its first step in the second functional, once it is predicted to gain under 4 meV more in the first or 8 meV in the second, and that gain is counted. One that runs out of steps may have up to 50 meV left. The size correction (after Kumagai and Oba) uses a static permittivity of 8.8 to 14.1 by axis. Of two sites it is on the one that is lowest at a charge of +2, by 0.05 eV in PBEsol. Its other charges were started only there, and on another site its levels may differ.", "Aligned by the mean electrostatic potential, HSE06's valence-band top lies 0.92 eV below r²SCAN's, and its conduction-band bottom 0.24 eV above r²SCAN's, whose gap is 2.08 eV with the supercell's settings. These values leave out spin–orbit coupling, which hardly changes the ground state's gap. Unless it is said below, a deep level stays put while those edges move, so its depth changes by that edge's shift.", "The level (+2/0) takes more than one electron at once (negative U), and there the charge +1 lies 0.24 eV higher. No negative state was found to be stable in the gap (though the crossing (0/−1) lies only 0.18 eV inside the conduction band).", "At a charge of +2, its 2 nearest Sb (at first 1.91 Å away) move about 0.35 Å outwards. At a charge of 0, its 2 nearest Sb (at first 1.91 Å away) move by up to 0.5 Å inwards.", "By these energies the crystal can't form from F₂ and O₂ at 1000 K and 1 bar (−1.09 eV for F and −1.10 eV for O), so, of the growths that its competing phases allow, the one that needs the least of those gases is taken, whether or not it is the best. These energies put the crystal 7 meV per atom above its competing phases of other formulas, which is within the functional's error, so it is taken as level with them, which narrows the chemical potentials' range or fixes them.", "At a charge of 0 the defect can capture a hole from the valence-band top, which frees 1.85 eV. The atoms then move, by 7.0 amu^½ Å in mass-weighted distance, and give 1.20 eV to phonons, so the emission peaks at 0.64 eV. Of that relaxation, 0.32 eV is the correction for the cell's size, mostly for the ions' polarisation beyond it. The motion and its forces are only those within the cell. By the forces that set off that motion, the phonons' mean energy is 26 meV, and so the Huang–Rhys factor is 47. That makes the band 0.41 eV wide at half its height in the cold, and 0.61 eV at 300 K. The two states' parabolas cross 0.09 eV up, which is the classical barrier to capture without light. Any error in HSE06's gap passes into these energies. This capture is at the level (+1/0), 1.85 eV above the valence-band top and 1.39 eV below the conduction-band bottom. That isn't among the levels above, since the state at a charge of +1 misses being stable by 0.24 eV where it comes nearest. In that state, with one unpaired electron and 60% of the atoms' spin on one Sb and two O, its 2 nearest Sb (at first 1.91 Å away) move by up to 0.2 Å outwards. Stiff modes rule the phonons' mean energy, so the Huang–Rhys factor is a lower bound. The hole is taken from its band's edge, though by this method it first traps itself in this crystal, by 0.87 eV, which would lower the zero-phonon line by as much. In our tests in GaN, this method's emission peaks were 0.15 to 0.9 eV too low.", "With the Fermi level at the valence-band top, F on O's site and a distant vacancy of F together cost 1.0 eV less, so there this vacancy may turn into such a pair.", "With the Fermi level less than 0.87 eV above the valence-band top its energy is below zero, so it would form until it had pushed the Fermi level back.", "HSE06 often makes so wide a gap too narrow, by a few tenths of an eV or, in the widest, by over 2 eV, so levels may lie further from one edge or both than is given, and one just inside the true gap may be missed. The edges' error also passes into the formation energies of charged states, and of those with a shallow or localised carrier.", "The remaining notes are on the crystal's structure and ground state.", "The crystal lies 24 meV per atom above another structure of this formula, one from our own calculations in space group P2_1/c, whose strongest bonds, judged by their lengths, form layers."]}, "run_times": {"this_property": ["Our DFT code, r²SCAN single point (8 atoms, 100 k-points): 8 s on 4 vCPUs (Intel Xeon 6975P-C).", "Our DFT code, HSE06 single point with band energies (8 atoms, 100 k-points, bands at 2 k-points): 24 s on 16 vCPUs (Intel Xeon).", "Our DFT code, r²SCAN single point with band energies (8 atoms, 196 k-points, bands at 4 k-points): 11 s on 4 vCPUs (Intel Xeon).", "Our DFT code, r²SCAN DFPT Γ-point phonons, permittivity and Born charges with their ground state (8 atoms, 144 k-points, further k-points of its own for the field's response): 36 s on 16 vCPUs (Intel Xeon).", "pydefect, finite-size charge corrections, 17 runs: 1 to 3 s each on 4 vCPUs (AMD EPYC), summing to 35 s.", "Its runs, timed or not, include those on the perfect crystal, and any on an element, but not those behind its hull of competing phases."]}}